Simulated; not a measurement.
{"material": "amorphous SiO₂/largely crystalline HfO₂ with an oxide layer of 75% Lu and 25% Ba", "family": "dipole layers between amorphous silica and largely crystalline hafnia", "design": {"dopant": "Lu", "codopant": "Ba", "share": 25}, "added_cations_1e14_per_cm2": {"Ba": 1.81, "Lu": 5.44}, "method": "Learned potentials made this structure. NEP89 quenched the two films, and PET-MAD relaxed them, and then, with every mass set to 25 u, melted the middle of the stack at 5000 K, held it at 3200 K for 4.5 ps, cooled it to 1400 K in 9 ps and then to 100 K, and relaxed it. r²SCAN at 500 eV (PAW, Γ point, dipole correction) then relaxed it for up to 12 steps, towards 0.12 eV/Å. Atoms tagged 0 stayed where the potentials put them, and those tagged 2 moved as one body. The undoped stacks' and crystalline oxides' values were calculated beforehand in the DFT code, with the same PAW files. A threshold shift is the vacuum step of a blank, which is the same stack with a layer of HfO₂, less this stack's.", "check_against_measurements": "This method missed its check: for six elements, differences between mean shifts were 0.32 V off, where 0.25 was allowed and predicting no change gives 0.44. That supports a large change's direction, and not its size. The other quantities are unchecked. No measured shift was compared for Ba. No measured shift was compared for Lu.", "limits": "There is no silicon channel, gate metal or fixed charge, and the layer was put at the interface by hand. The potentials have no explicit long-range electrostatics. PET-MAD's energies favour large dipoles more than r²SCAN's do, so it probably exaggerates differences between layers. The slab's free faces can set its gap. The melt's height is fixed by an assumed volume for each oxide, which the added thickness mostly repeats.", "note": "This is one small glass. Its step scatters from glass to glass by 0.6 to 1.2 V, depending on the layer, so only the mean of many is a prediction. A state's shares are as the DFT code divides it among the atoms, and another division would give other shares.", "zero_of_the_shifts": "The blank only adds HfO₂ to HfO₂, which should shift nothing, yet its vacuum step lies 0.26 ± 0.05 V from that of the stack with no layer, for an unknown cause. So the zero of these shifts is unsure by about that much, and those from the blank were mostly more negative than the measured ones.", "threshold_shift_of_all_cells_V": {"mean": -0.548, "standard_error": 0.073, "cells": 128, "mean_from_the_stack_with_no_layer": -0.284}, "r2SCAN": {"vacuum_step_hafnia_less_silica_eV": -1.861, "slab_gap_eV": 4.078, "highest_filled_state_shares": {"O": 0.89, "Si": 0.03, "Hf": 0.0, "Ba": 0.0, "Lu": 0.08}, "lowest_empty_state_shares": {"O": 0.38, "Si": 0.01, "Hf": 0.6, "Ba": 0.01, "Lu": 0.01}, "threshold_shift_V": 0.301, "largest_force_left_eV_per_angstrom": 0.4, "dopants": {"Ba": {"effective_coordination_number": 5.29, "oxygen_bond_angstrom": 2.678, "share_of_its_oxygens_on_Si": 0.75, "share_of_its_oxygens_on_Hf": 0.58}, "Lu": {"effective_coordination_number": 5.31, "oxygen_bond_angstrom": 2.217, "share_of_its_oxygens_on_Si": 0.83, "share_of_its_oxygens_on_Hf": 0.34}}, "Si_O_Si_bridges": 34, "oxygens_on_one_Si": 28, "O_O_bonds": 0}, "structure_from_the_learned_potentials": {"cell_angstrom": [10.5, 10.5, 29.0], "elements": "O O Si O O O O Si Si O O Si O O O Si O O Si Si Si O O Si O O O Si O O Si Si O O O O O Si Si O O O Si Si O O Si O O Si O O O O O O O O O Si O Si Si O O O O Si Si O O Si O Hf O Hf O Hf Hf O O Hf Hf O O O O Hf O O O O O O O Hf O Hf O Hf O Hf O O Hf O O Hf O O O Hf O Hf O O O O O Hf O O O Hf O O O O Hf Hf O Hf Hf Hf O O O Hf O O O O O Hf Ba O Lu Lu Ba O O O O Lu O O O Lu O O Lu Lu O", "tags": "0111010001010011100100100000110011000100101011101110101000011010111101111122111211212222112221121111121221112222222211111211121212211212222112221111111111111111111", "positions_angstrom": [[2.293, 9.936, 7.062], [8.5, 9.004, 9.411], [3.33, 7.6, 17.415], [2.598, 5.369, 10.792], [10.026, 10.475, 7.267], [7.321, 3.787, 10.325], [7.614, 9.796, 5.958], [3.198, 8.731, 6.468], [0.568, 2.601, 8.535], [4.124, 0.818, 11.665], [9.346, 1.275, 5.17], [4.001, 9.774, 12.331], [1.461, 1.271, 8.543], [9.196, 4.045, 5.302], [9.082, 2.843, 12.141], [5.297, 7.897, 11.373], [5.264, 10.365, 17.834], [6.15, 9.936, 8.114], [1.002, 10.329, 7.962], [7.897, 2.685, 13.348], [3.392, 6.002, 7.344], [3.493, 7.612, 7.62], [8.549, 1.285, 14.098], [0.441, 7.893, 5.667], [5.853, 1.203, 6.152], [0.282, 7.858, 7.309], [1.754, 5.787, 7.41], [6.083, 5.442, 6.609], [2.56, 6.856, 16.195], [2.652, 9.016, 17.78], [0.398, 6.431, 8.119], [9.341, 2.633, 6.091], [6.227, 8.166, 10.039], [3.775, 3.052, 10.504], [2.081, 8.043, 5.395], [0.166, 2.857, 6.993], [4.703, 9.292, 5.986], [2.956, 4.315, 9.663], [6.062, 10.117, 6.497], [10.09, 9.16, 5.086], [3.26, 2.972, 13.155], [6.029, 2.026, 8.613], [2.073, 3.44, 14.236], [9.2, 10.286, 5.862], [0.617, 9.598, 9.401], [1.565, 3.72, 9.104], [9.962, 8.45, 13.124], [9.614, 5.577, 7.524], [10.236, 8.224, 11.478], [3.084, 2.15, 11.762], [9.766, 2.751, 9.568], [6.267, 6.156, 8.052], [5.795, 6.41, 11.649], [4.55, 5.86, 6.143], [3.128, 9.79, 13.6], [10.116, 6.56, 5.156], [7.469, 5.895, 5.836], [5.995, 3.833, 6.613], [8.076, 2.392, 7.071], [6.94, 9.529, 9.445], [6.734, 0.147, 10.579], [9.087, 5.544, 5.947], [9.829, 9.367, 10.34], [3.85, 4.76, 8.314], [5.596, 9.106, 12.555], [9.299, 5.166, 10.923], [3.782, 8.53, 11.225], [8.918, 3.622, 10.663], [6.465, 2.39, 7.095], [9.306, 0.04, 11.355], [0.436, 6.689, 9.633], [5.347, 0.901, 16.547], [7.682, 8.019, 16.659], [7.987, 5.998, 19.784], [4.648, 0.534, 21.904], [8.14, 1.795, 23.483], [8.087, 10.264, 17.799], [3.116, 3.183, 17.584], [9.811, 3.809, 17.851], [6.386, 2.946, 23.912], [10.45, 7.824, 15.949], [0.925, 6.157, 15.317], [9.886, 4.381, 22.381], [6.462, 9.714, 20.099], [4.647, 5.783, 21.899], [9.893, 0.505, 23.857], [1.136, 0.539, 21.9], [4.642, 7.043, 23.48], [9.485, 2.335, 16.582], [1.348, 4.815, 13.687], [9.895, 8.196, 23.91], [8.143, 8.511, 22.097], [4.644, 8.51, 22.092], [6.216, 1.729, 19.878], [3.177, 6.628, 18.764], [4.64, 1.796, 23.483], [10.162, 5.165, 16.439], [9.533, 8.467, 17.526], [6.271, 0.271, 15.378], [4.601, 5.564, 19.754], [4.796, 4.152, 18.213], [1.137, 1.796, 23.482], [8.571, 2.371, 19.068], [1.137, 3.263, 22.091], [1.139, 7.046, 23.477], [3.013, 9.734, 20.291], [7.691, 3.922, 14.266], [6.694, 3.236, 18.702], [6.396, 0.505, 23.855], [4.64, 3.257, 22.088], [2.889, 5.754, 23.843], [9.892, 9.633, 22.384], [8.135, 5.789, 21.9], [2.888, 4.376, 22.378], [8.137, 3.262, 22.093], [1.131, 5.786, 21.897], [1.303, 3.879, 18.272], [9.846, 9.991, 20.232], [2.954, 4.578, 20.329], [8.133, 0.523, 19.792], [8.376, 7.765, 19.081], [2.89, 8.193, 23.908], [3.333, 1.736, 18.946], [4.569, 0.469, 19.754], [9.783, 4.918, 19.953], [6.39, 5.754, 23.856], [0.228, 10.108, 17.71], [6.39, 8.195, 23.914], [1.227, 9.476, 19.299], [6.395, 9.629, 22.386], [8.148, 0.538, 21.902], [8.125, 1.051, 16.17], [6.46, 8.52, 18.153], [6.388, 4.38, 22.383], [6.427, 4.551, 20.279], [9.887, 2.947, 23.91], [2.89, 0.504, 23.851], [8.141, 7.043, 23.484], [2.889, 2.945, 23.908], [0.514, 7.678, 18.956], [1.088, 2.166, 14.346], [1.142, 8.513, 22.086], [9.886, 5.755, 23.852], [2.893, 9.629, 22.383], [7.535, 6.395, 14.718], [3.954, 1.653, 16.339], [0.732, 6.018, 11.557], [7.119, 5.962, 9.922], [1.858, 10.335, 15.622], [7.922, 4.798, 18.104], [0.171, 9.774, 13.678], [6.524, 2.074, 16.985], [2.566, 3.879, 15.735], [0.087, 1.207, 12.75], [0.09, 6.987, 13.537], [8.355, 8.52, 13.345], [6.055, 6.947, 19.438], [5.856, 2.147, 10.556], [6.665, 1.965, 12.592], [1.603, 1.728, 11.462], [7.414, 10.354, 12.652], [1.275, 5.717, 19.656], [4.912, 7.733, 17.118]]}, "structure_after_r2SCAN": {"cell_angstrom": [10.5, 10.5, 29.0], "elements": "O O Si O O O O Si Si O O Si O O O Si O O Si Si Si O O Si O O O Si O O Si Si O O O O O Si Si O O O Si Si O O Si O O Si O O O O O O O O O Si O Si Si O O O O Si Si O O Si O Hf O Hf O Hf Hf O O Hf Hf O O O O Hf O O O O O O O Hf O Hf O Hf O Hf O O Hf O O Hf O O O Hf O Hf O O O O O Hf O O O Hf O O O O Hf Hf O Hf Hf Hf O O O Hf O O O O O Hf Ba O Lu Lu Ba O O O O Lu O O O Lu O O Lu Lu O", "tags": "0111010001010011100100100000110011000100101011101110101000011010111101111122111211212222112221121111121221112222222211111211121212211212222112221111111111111111111", "positions_angstrom": [[2.293, 9.936, 7.062], [8.531, 8.934, 9.418], [3.896, 7.04, 16.91], [2.642, 5.349, 10.782], [10.026, 10.475, 7.267], [7.312, 3.736, 10.352], [7.614, 9.796, 5.958], [3.198, 8.731, 6.468], [0.568, 2.601, 8.535], [3.973, 0.676, 11.243], [9.346, 1.275, 5.17], [3.652, 9.644, 11.816], [1.461, 1.271, 8.543], [9.196, 4.045, 5.302], [9.166, 2.767, 12.043], [5.175, 7.816, 11.2], [5.883, 9.738, 17.386], [6.15, 9.936, 8.114], [1.002, 10.329, 7.962], [7.973, 2.607, 13.238], [3.392, 6.002, 7.344], [3.493, 7.612, 7.62], [8.714, 1.25, 13.896], [0.441, 7.893, 5.667], [5.853, 1.203, 6.152], [0.282, 7.858, 7.309], [1.754, 5.787, 7.41], [6.083, 5.442, 6.609], [3.156, 6.424, 15.589], [3.238, 8.44, 17.366], [0.398, 6.431, 8.119], [9.341, 2.633, 6.091], [6.271, 8.104, 10.015], [3.747, 2.996, 10.318], [2.081, 8.043, 5.395], [0.166, 2.857, 6.993], [4.703, 9.292, 5.986], [2.946, 4.308, 9.622], [6.062, 10.117, 6.497], [10.09, 9.16, 5.086], [3.458, 2.7, 12.9], [6.029, 2.026, 8.613], [2.357, 3.07, 14.07], [9.2, 10.286, 5.862], [0.634, 9.585, 9.409], [1.514, 3.767, 9.102], [9.794, 8.18, 13.169], [9.614, 5.577, 7.524], [10.358, 8.216, 11.568], [3.017, 2.047, 11.478], [9.728, 2.714, 9.491], [6.267, 6.156, 8.052], [5.692, 6.358, 11.587], [4.55, 5.86, 6.143], [2.38, 9.721, 12.739], [10.116, 6.56, 5.156], [7.469, 5.895, 5.836], [5.995, 3.833, 6.613], [8.076, 2.392, 7.071], [6.967, 9.479, 9.426], [6.719, 0.063, 10.582], [9.087, 5.544, 5.947], [9.863, 9.284, 10.358], [3.85, 4.76, 8.314], [5.204, 9.047, 12.408], [9.301, 5.124, 10.831], [3.694, 8.373, 10.743], [8.924, 3.567, 10.614], [6.465, 2.39, 7.095], [9.302, -0.077, 11.384], [0.418, 6.742, 9.627], [5.988, 0.284, 16.108], [8.31, 7.412, 16.261], [8.534, 5.326, 19.34], [5.226, -0.092, 21.453], [8.718, 1.17, 23.032], [8.666, 9.622, 17.438], [3.689, 2.513, 17.211], [10.408, 3.136, 17.59], [6.964, 2.321, 23.46], [11.211, 7.609, 15.749], [1.295, 5.829, 15.156], [10.464, 3.755, 21.929], [7.032, 9.08, 19.676], [5.225, 5.158, 21.447], [10.471, -0.121, 23.406], [1.715, -0.087, 21.448], [5.22, 6.417, 23.029], [10.022, 1.708, 16.26], [1.555, 4.45, 13.633], [10.474, 7.57, 23.458], [8.721, 7.886, 21.645], [5.223, 7.884, 21.64], [6.787, 1.104, 19.397], [3.757, 5.939, 18.152], [5.219, 1.17, 23.032], [11.016, 4.921, 16.713], [10.114, 7.963, 17.283], [6.801, -0.424, 14.892], [5.171, 4.921, 19.276], [5.382, 3.476, 17.774], [1.716, 1.17, 23.03], [9.165, 1.784, 18.739], [1.715, 2.637, 21.639], [1.717, 6.421, 23.025], [3.658, 9.053, 19.869], [7.74, 3.886, 14.091], [7.273, 2.587, 18.183], [6.975, -0.121, 23.403], [5.218, 2.632, 21.637], [3.468, 5.128, 23.391], [10.471, 9.007, 21.932], [8.714, 5.163, 21.448], [3.467, 3.751, 21.926], [8.716, 2.636, 21.641], [1.71, 5.161, 21.445], [1.867, 3.026, 17.976], [10.392, 9.369, 19.805], [3.503, 4.007, 19.862], [8.696, -0.074, 19.373], [8.93, 7.112, 18.721], [3.468, 7.568, 23.457], [3.864, 0.995, 18.503], [5.174, -0.194, 19.304], [10.357, 4.286, 19.542], [6.969, 5.128, 23.405], [0.806, 9.685, 17.396], [6.968, 7.569, 23.462], [1.843, 9.002, 18.936], [6.974, 9.003, 21.934], [8.726, -0.088, 21.45], [8.906, 0.285, 15.663], [7.066, 7.902, 17.718], [6.967, 3.754, 21.931], [6.983, 3.906, 19.816], [10.466, 2.322, 23.458], [3.468, -0.122, 23.399], [8.72, 6.418, 23.033], [3.467, 2.319, 23.457], [1.137, 7.196, 18.645], [1.396, 1.782, 14.22], [1.72, 7.887, 21.635], [10.465, 5.129, 23.401], [3.471, 9.003, 21.932], [6.927, 6.194, 14.349], [4.589, 1.049, 15.915], [0.732, 5.961, 11.484], [7.139, 5.906, 9.906], [2.316, 9.841, 15.31], [8.502, 4.133, 17.668], [-0.392, 9.558, 14.096], [7.208, 1.363, 16.521], [3.095, 3.366, 15.48], [0.18, 0.977, 12.682], [0.036, 6.746, 13.516], [8.18, 8.156, 13.034], [6.6, 6.298, 18.93], [5.845, 2.076, 10.556], [6.704, 1.848, 12.573], [1.473, 1.847, 11.303], [7.303, 10.176, 12.675], [1.821, 5.143, 19.121], [5.492, 7.182, 16.606]]}, "run_times": ["melt and quench of 2 cells with the learned potential PET-MAD, 64 runs (163 atoms): 1,997 to 6,034 s each on 4 vCPUs (AMD EPYC, Intel Xeon).", "r²SCAN relaxation, 128 runs (163 atoms): 150 to 2,032 s each on 16 vCPUs (AMD EPYC, Intel Xeon).", "HSE06 single point, 4 runs (163 atoms): 460 to 1,134 s each on 16 vCPUs (AMD EPYC, Intel Xeon)."]}